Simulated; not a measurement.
{"formula": "CePuBr4", "space_group": "P2/m", "property": "relaxed structure and formation energy", "method": {"name": "r²SCAN+rVV10", "program": "dft", "known_error": "On compounds of Pa to Cm in our tests, with or without rVV10, it missed over 50 measured formation enthalpies by 0.07 to 0.08 eV per atom and 147 volumes by 2.2% on average."}, "notes": ["DFT took every step of the relaxation. No distortion of lower symmetry was looked for, except any that an order of spins or orbitals brings, so the crystal may be unstable against one.", "The hull is built from a list of measured and predicted phases of these elements, in the same method. Most of those were relaxed by a learned potential and then loosely by DFT, which in a few left the potential's cell as it was.", "In our tests the cohesive energies of Th to Cm missed by up to 1 eV per atom.", "The density takes Pu's mass number as 244.", "A label such as Br1 counts that element's sites, in the structure's order.", "The formation energy is relative to fcc Ce, distorted δ-Pu (not its usual form, antiferromagnetic in r²SCAN+rVV10, unlike the real metal) and solid Br₂.", "Our list of phases has no other structure of this formula, so none was compared.", "r²SCAN leaves the 4f electron of trivalent Ce at the Fermi level, which can make an insulator a metal. A partly filled 4f shell has several states in r²SCAN, and a calculation can end in one that is up to 0.1 eV per atom above the lowest.", "A partly filled 5f shell has several states in r²SCAN, and a calculation can end in one that is up to 0.1 eV per atom above the lowest, with another gap and another ranking of the magnetic orders. In our tests, r²SCAN's volumes for metals with moments on plutonium ran from 6% too small to 10% too large.", "The moments on plutonium are the spins alone, without the orbital moment, which opposes the spin and is usually as large or larger. The real moments on plutonium, and their order, may be quite different, and in many such metals they vanish. With five 5f electrons plutonium's real moment is about 1 μB at most, and with six it is zero, so a larger spin here doesn't mean a larger real moment.", "Plutonium has no stable isotope, so this crystal is radioactive.", "Without a U, r²SCAN+rVV10 can turn an insulating oxide or halide with moments into a metal.", "r²SCAN+rVV10 can give a metal moments that are too large, or that the real one lacks, and can choose the wrong order.", "The moment on Ce is the spin alone, without the orbital moment, which opposes the spin and is usually larger."], "caution": "Some of these results are doubtful; see the notes after them.", "structure": {"cell": {"a": 6.988, "b": 4.073, "c": 6.755, "beta": 89.77}, "sites": [["Ce", "1a", 0, 0, 0], ["Pu", "1e", 0.5, 0.5, 0], ["Br", "2m", 0.3369, 0, 0.2718], ["Br", "2n", 0.1703, 0.5, 0.7243]], "relaxed_in": "r²SCAN+rVV10", "before_relaxation": {"source": "a calculated one from the Alexandria database", "space_group": "P2/m", "cell": {"a": 7.061, "b": 4.084, "c": 8.013, "beta": 102.85}, "sites": [["Ce", "1a", 0, 0, 0], ["Pu", "1e", 0.5, 0.5, 0], ["Br", "2m", 0.3952, 0, 0.2327], ["Br", "2n", 0.1093, 0.5, 0.7622]]}}, "values": {"formation_energy_eV_per_atom": -1.838, "energy_above_hull_meV_per_atom": 78, "cohesive_energy_eV_per_atom": 4.17, "band_gap_eV": 0.0, "states_at_fermi_level_per_eV_per_atom": 0.33, "unenhanced_sommerfeld_coefficient_mJ_per_K2_per_mol_of_atoms": 0.78, "density_g_per_cm3": 6.08, "volume_Å3_per_atom": 32.05, "magnetic_order": "antiferromagnetic", "kind_of_order_is_decided_in_this_method": false, "net_moment_μB_per_formula_unit": 0.0, "dimensions_of_bonding": 2, "is_polar": false, "nearest_neighbours_Å": {"Pu–Br": 2.97, "Ce–Br": 2.99}, "neighbours": {"Ce": "6 Br (2 at 2.99 and 4 at 3.00 Å) [CeBr₆ octahedron, angles 85 to 95°]", "Pu": "6 Br at 2.97 Å [PuBr₆ octahedron, angles 85 to 95°]", "Br1": "2 Pu at 2.97 Å and 1 Ce at 2.99 Å", "Br2": "1 Pu at 2.97 Å and 2 Ce at 3.00 Å"}, "lowest_mixture_of_other_formulas": [{"formula": "Ce2Br5", "space_group": "P2_1/m", "share_of_atoms": 0.583, "formation_energy_eV_per_atom": -2.117, "structure_is_from": "the Materials Project"}, {"formula": "Pu3Br7", "space_group": "P6_3mc", "share_of_atoms": 0.357, "formation_energy_eV_per_atom": -1.907, "structure_is_from": "Alexandria"}, {"formula": "Pu", "share_of_atoms": 0.059}], "energy_above_that_mixture_meV_per_atom": 78, "lower_form_from_a_second_start": {"space_group": "P2/m", "cell": {"a": 9.967, "b": 3.945, "c": 9.806, "beta": 92.79}, "sites": [["Ce", "2n", 0.2227, 0.5, 0.2802], ["Pu", "1c", 0, 0, 0.5], ["Pu", "1d", 0.5, 0, 0], ["Br", "2m", 0.0128, 0, 0.1918], ["Br", "2m", 0.4556, 0, 0.2995], ["Br", "2n", 0.2192, 0.5, 0.5803], ["Br", "2n", 0.2766, 0.5, 0.976]]}}, "notes_on_the_results": {"notes": ["The states at the Fermi level are averaged over about 0.1 eV. Its bands overlap so little that this average may be what gives it most of them, so they and the Sommerfeld coefficient are only rough.", "A second start reached a lower form with another magnetic state, so the kind of order isn't decided.", "The crystal's relaxation moved far from the starting structure.", "Through its 6 Br, Ce shares edges with 2 Ce and 4 Pu. Through its 6 Br, Pu shares edges with 4 Ce and 2 Pu.", "The strongest bonds, judged by their lengths, form layers, and the shortest contact between those is Br–Br at 3.84 Å.", "Started from a learned potential's guess instead, DFT relaxes the crystal into another form, with space group P2/m and 32.09 Å³ per atom, which is 19 meV per atom lower, and which the energy above the hull doesn't count. That form is ferrimagnetic, with moments of up to 5.37 μB within atomic spheres.", "Neighbours in that form: Ce has 6 Br at 2.94 to 3.06 Å, 2 Pu at 3.73 Å and 2 Ce at 3.95 Å [CeBr₆ octahedron, angles 81 to 104°]. Pu1 has 6 Br (4 at 3.02 and 2 at 3.03 Å) and 4 Ce at 3.73 Å [PuBr₆ octahedron, angles 79 to 101°]. Pu2 has 6 Br (4 at 2.98 and 2 at 2.99 Å) [PuBr₆ octahedron, angles 83 to 97°]. Br1 and Br2 have 2 Ce at 2.97 to 3.04 Å and 1 Pu at 2.99 to 3.03 Å. Br3 and Br4 have 1 Ce at 2.94 to 3.06 Å and 2 Pu at 2.98 to 3.02 Å. The shortest Pu–Pu distance is 3.95 Å.", "In that form the strongest bonds, judged by their lengths, form layers, and the shortest contact between those is Br–Br at 3.76 Å.", "The other values and the later notes are of the crystal, and not of that form.", "Any gap is under 0.05 eV, as the valence and conduction bands touch or nearly do. They are at most 0.02 eV apart. Spin–orbit coupling, which is left out, splits the 5f bands of plutonium, and DFT can miss strong correlation in them, so the real states at the Fermi level may be quite different.", "Its bands and formation energy have no values with spin–orbit coupling, since the run with it ended with other moments than the run without, which may or may not be the coupling's doing. Those runs have no gap, with the coupling or without it."]}, "run_times": {"relaxation_and_ground_state": ["The learned potential PET-OMat, first guess at the structure, which DFT may not use (6 atoms): 10 s on 4 vCPUs (AMD EPYC).", "r²SCAN+rVV10 single point, 25 runs (6 atoms, spin-polarised): from 62 s (120 k-points, light settings) to 3.4 min (48 k-points) on 4 vCPUs (Intel Xeon), summing to 54 min.", "r²SCAN+rVV10 single point, 30 runs (spin-polarised): from 57 s (12 atoms, 60 k-points, light settings) to 39 min (24 atoms, 24 k-points, light settings) on 16 vCPUs, summing to 4.2 h.", "r²SCAN+rVV10 relaxation, with its SCF unconverged, 3 runs (spin-polarised): from 48 s (6 atoms, 200 k-points) to 22 min (24 atoms, 120 k-points) on 16 vCPUs, summing to 25 min.", "r²SCAN+rVV10 relaxation, 17 runs (spin-polarised): from 82 s (6 atoms, 72 k-points, 2 steps) to 54 min (24 atoms, 54 k-points, 19 steps) on 16 vCPUs (Intel Xeon), summing to 3.5 h.", "r²SCAN+rVV10 relaxation, 3 runs (spin-polarised): from 20 min (12 atoms, 100 k-points, 8 steps) to 99 min (12 atoms, 240 k-points, 14 steps) on 32 vCPUs (Intel Xeon), summing to 3.6 h.", "r²SCAN+rVV10 single point, with its SCF unconverged, 2 runs (spin-polarised, light settings): 1.9 min (12 atoms, 45 k-points) and 9.1 min (24 atoms, 32 k-points) on 16 vCPUs (Intel Xeon).", "r²SCAN+rVV10 single point with band energies (12 atoms, 240 k-points, bands at 180 k-points, spin-polarised): 4.5 min on 16 vCPUs (Intel Xeon).", "r²SCAN+rVV10 single point with density of states (12 atoms, 70 k-points, 560-point k-mesh for the density of states, spin-polarised): 3.6 min on 16 vCPUs (Intel Xeon).", "r²SCAN+rVV10+SOC single point with density of states (12 atoms, 70 k-points, 560-point k-mesh for the density of states): 34 min on 16 vCPUs (Intel Xeon).", "Together these used 263 vCPU-hours."]}}